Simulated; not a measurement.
{"formula": "Lu2Cr2C3", "space_group": "C2/m", "property": "Bader charges", "method": {"name": "r²SCAN, with Bader's analysis of the density", "program": "our DFT code", "known_error": "In our tests on over 100 crystals, our DFT code's and VASP's mean charges of an element differed by 0.01 e in the median, and by about 0.3 e at most, in perchlorates, where our DFT code's match a calculation with all the electrons."}, "notes": ["Sites are numbered by element in the order of the structure's list, and are given only where an element's atoms differ by 0.05 e or more.", "A Bader charge is not an oxidation state: in a salt it's usually smaller, and in an alloy it also counts how the atoms share the space.", "Our own script averages the atoms' charges, and gives any maximum of the density on a bond between two like atoms of a non-metal or metalloid to those atoms.", "Electrons between the atoms, as in an electride, count as an atom's unless the density has a maximum there.", "The remaining notes are on the crystal's structure and ground state.", "r²SCAN can give a metal moments that are too large, or that the real one lacks, and can choose the wrong order."], "structure": {"cell": {"a": 10.391, "b": 3.307, "c": 5.404, "beta": 106.65}, "sites": [["Lu", "4i", 0.3912, 0, 0.6838], ["Cr", "4i", 0.1543, 0, 0.8827], ["C", "2a", 0, 0, 0], ["C", "4i", 0.2815, 0, 0.2364]], "relaxed_in": "r²SCAN", "starting_structure": "a calculated one from the Materials Project"}, "values": {"mean_charges_e": {"Lu": 1.7, "Cr": 0.98, "C": -1.78}, "charges_of_unlike_sites_e": {"C1": -1.82, "C2": -1.76}, "mean_basin_volumes_Å3": {"Lu": 13.7, "Cr": 10.6, "C": 13.4}}, "ground_state": {"method": "r²SCAN", "program": "our DFT code", "energy_above_hull_meV_per_atom": 0, "magnetic_order": "antiferromagnetic"}, "run_times": {"this_property": ["Our DFT code, r²SCAN single point with Bader charges (14 atoms, 486 k-points, spin-polarised): 1.7 min on 16 vCPUs (AMD EPYC)."]}}